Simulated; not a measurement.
{"formula": "CsDyS2", "space_group": "R-3m", "property": "relaxed structure and formation energy", "method": {"name": "r²SCAN+rVV10", "program": "our DFT code", "known_error": "On compounds with a large volume per atom in our tests, it missed measured formation enthalpies by 0.06 eV per atom and volumes by 1.7% on average. Its competing phases and elements may have used any of our builds. Put on one zero, their energies agreed within 0.13 meV per atom in nine of ten, but about one magnetic run in fifty ended in another state."}, "notes": ["A learned potential took the relaxation's first steps, and DFT finished it. No distortion of lower symmetry was looked for, except any that an order of spins or orbitals brings, so the crystal may be unstable against one.", "The hull is built from a list of measured and predicted phases of these elements, in the same method. Most of those were relaxed by a learned potential and then loosely by DFT, which in a few left the potential's cell as it was.", "Dy is calculated as trivalent, with its 4f electrons held in the core, so their moment and levels are left out. Its PAW file is pslibrary's, regenerated with an added f projector that was set by agreement with VASP.", "Holding 4f in the core leaves false steps in formation energy from one lanthanide to the next. The energy above the hull mostly cancels these steps. A frozen 4f shell overstates the lanthanides' contraction. In our r²SCAN tests against measured cells, insulators' volumes were typically 2% too large with Pr or Nd and 1 to 2% too small with Dy to Tm, against 0.5% too large with Y, La or Lu.", "The gap in r²SCAN+rVV10 is usually too narrow, but the 4f levels that are left out, above all Pr's and Tb's, can really lie inside a wide gap, and make the real one narrower still."], "structure": {"cell": {"a": 4.052, "c": 24.061}, "sites": [["Cs", "3a", 0, 0, 0], ["Dy", "3b", 0, 0, 0.5], ["S", "6c", 0, 0, 0.2276]], "relaxed_in": "r²SCAN+rVV10", "before_relaxation": {"source": "a calculated one from the Materials Project", "space_group": "R-3m", "cell": {"a": 4.075, "c": 24.232}, "sites": [["Cs", "3a", 0, 0, 0], ["Dy", "3b", 0, 0, 0.5], ["S", "6c", 0, 0, 0.2271]]}}, "values": {"formation_energy_eV_per_atom": -2.178, "energy_above_hull_meV_per_atom": 0, "band_gap_eV": 2.4, "gap_is_direct": false, "least_direct_gap_eV": 2.97, "density_g_per_cm3": 5.23, "volume_Å3_per_atom": 28.51, "magnetic_order_without_4f_moments": "none", "dimensions_of_bonding": 3, "is_polar": false, "nearest_neighbours_Å": {"Dy–S": 2.76, "Cs–S": 3.46}, "neighbours": {"Cs": "6 S at 3.46 Å", "Dy": "6 S at 2.76 Å [DyS₆ octahedron, angles 86 to 94°]", "S": "3 Dy at 2.76 Å and 3 Cs at 3.46 Å"}, "lowest_mixture_of_other_formulas": [{"formula": "CsDy5S8", "space_group": "C2/m", "share_of_atoms": 0.7, "formation_energy_eV_per_atom": -2.348, "structure_is_from": "Alexandria"}, {"formula": "Cs2S", "space_group": "Pnma", "share_of_atoms": 0.3, "formation_energy_eV_per_atom": -1.279, "structure_is_from": "the Materials Project"}], "energy_above_that_mixture_meV_per_atom": -150}, "notes_on_the_results": {"notes": ["Through its 6 S, Dy shares edges with 6 Dy. That count leaves out Cs.", "The formation energy is relative to bcc Cs, hcp Dy (taken without spin, though weak 5d moments would lower that metal by about 20 meV per atom in r²SCAN with 4f frozen) and orthorhombic S₈.", "Another structure of this formula, one from the Materials Project in space group P6_3/mmc, lies 3 meV per atom below the crystal, which counts as a tie, and has nearly the same volume.", "The relaxed crystal is itself among the listed phases, one from the Materials Project, and the Materials Project or the COD lists a sample in its space group.", "No moments survive from a start with parallel spins.", "The band gap is indirect, from Γ to the zone-boundary point k = (0, 0.5, 1). The least direct gap lies at the zone-boundary point k = (0, 0.5, 1). Here k is in the reciprocal axes of the conventional cell."]}, "run_times": {"relaxation_and_ground_state": ["The learned potential PET-OMat, first guess at the structure, which DFT may not use (4 atoms): 8 s on 4 vCPUs (AMD EPYC).", "Our DFT code, r²SCAN+rVV10 single point, 2 runs (4 atoms): 7 s (100 k-points, spin-polarised) and 9 s (392 k-points) on 4 vCPUs (AMD EPYC).", "Our DFT code, r²SCAN+rVV10 relaxation (4 atoms, 100 k-points, 5 steps): 7 s on 4 vCPUs (AMD EPYC).", "Our DFT code, r²SCAN+rVV10 single point with band energies, 2 runs (4 atoms, 100 k-points): 6 s (bands at 8 k-points) and 9 s (bands at 68 k-points) on 4 vCPUs (AMD EPYC).", "Together these used 3.1 vCPU-minutes."]}}